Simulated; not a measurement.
{"formula": "Cu2ZnGeS4", "space_group": "Pmn2_1", "property": "point defect", "of": {"defect": "Mg on Cu's site"}, "method": {"name": "r²SCAN supercell at one k-point, searched from several starting structures in PBEsol, corrected for its size, and set against HSE06's band edges", "program": "VASP 6.6.1, with our DFT code for the band edges and the permittivity, and pydefect 0.10.1 for the correction", "known_error": "Twenty donors' levels were 0.15 eV from measured ones on average, but the seven deeper than 0.1 eV were 0.4 off and the worst 1.4; formation energies were 0.5 eV off for Schottky and Frenkel pairs, nearly all in halides, and a like calculation of neutral oxygen vacancies was 0.8 eV off."}, "notes": ["Charges from +1 to −1 were calculated, in a supercell of 64 atoms whose images lie 11.6 Å apart. There, at one mean-value k-point, away from Γ, VASP relaxed nine defect structures with PBEsol, and then, with r²SCAN, the best at each charge that the defect held. A relaxation stops, often at its first step in the second functional, once it is predicted to gain under 4 meV more in the first or 8 meV in the second, and that gain is counted. One that runs out of steps may have up to 50 meV left. The size correction (after Kumagai and Oba) uses a static permittivity of 9.3 to 10.2 by axis.", "This Mg has its usual valence at a charge of +1, so at −1 the last electrons may be trapped on the host's atoms beside it, or lie in its own 3s shell. Only the nearest neighbours are listed, so longer bonds may be left out.", "The remaining notes are on the crystal's structure and ground state.", "A real form can lie above another if it is made at high pressure or temperature. DFT can also misrank two forms, as r²SCAN puts rutile above anatase, and hcp Co above bcc.", "r²SCAN puts Cu's and Ag's filled d levels too high, so such a compound's gap is typically 0.6 to 1.1 eV too narrow, and can close."], "caution": "Some of these results are doubtful; see the notes after them.", "values": {"host_band_gap_eV": 1.77, "stable_charges": null, "transition_levels": [{"charges": "+1/0", "above_valence_band_eV": null, "below_conduction_band_eV": null}], "formation_energy_with_fermi_level_at_valence_band_top_eV": {"+1": 0.06, "0": null}, "formation_energy_with_fermi_level_in_mid_gap_eV": 0.94, "growth_for_these_energies": {"favours_the_defect": "most", "chemical_potentials_from_elements_at_0_K_eV": {"Mg": -2.86, "Cu": -0.34}, "in_equilibrium_with": ["elemental Ge", "solid ZnS from the Materials Project", "solid Cu₅Ge₂S₇ (structure by analogy)", "solid Mg₂GeS₄ from the Materials Project"]}}, "structure": {"cell": {"a": 7.414, "b": 6.482, "c": 6.17}, "sites": [["Cu", "4b", 0.2492, 0.17, 0], ["Zn", "2a", 0, 0.3437, 0.4924], ["Ge", "2a", 0, 0.6672, 0.9924], ["S", "2a", 0, 0.341, 0.8723], ["S", "2a", 0, 0.678, 0.3571], ["S", "4b", 0.2441, 0.8379, 0.8686]], "relaxed_in": "r²SCAN", "starting_structure": "a calculated one from the Materials Project"}, "ground_state": {"method": "r²SCAN", "program": "our DFT code", "energy_above_hull_meV_per_atom": 6, "magnetic_order": "none"}, "notes_on_the_results": {"notes": ["Aligned by the mean electrostatic potential, HSE06's valence-band top lies 0.67 eV below r²SCAN's, and its conduction-band bottom 0.17 eV above r²SCAN's, whose gap is 0.93 eV with the supercell's settings. Unless it is said below, a deep level stays put while those edges move, so its depth changes by that edge's shift.", "The level (+1/0) isn't settled: at a charge of 0, the search for a trapped electron found only one that has at most a quarter of its orbital on any one atom, and whose depth this method can't give. Whatever that state's energy, the charges +1 and −1 cross 1.51 eV above the valence-band top and 0.26 eV below the conduction-band bottom, so the donor level is at least that deep.", "At a charge of +1, it has 4 S at 2.40 Å, where Cu had 4 S at 2.28 to 2.30 Å. At a charge of −1, it has 4 S at 2.37 to 2.45 Å, where Cu had 4 S at 2.28 to 2.30 Å, and one S atom has moved 1.0 Å towards the defect's site.", "At a charge of −1 the extra electrons spread widely from each of the search's usual starting structures that settled in PBEsol, whose conduction band lies too low. So four distorted starting structures were relaxed again at a k-point where that band lies 0.45 eV higher. The lowest structure that kept those electrons localised was relaxed in r²SCAN at the usual k-point, and kept them there too.", "These further numbers aren't settled. At a charge of 0 the search for a trapped electron found one that is bound by 0.29 eV, but only 23% of it lies on its leading atom. The distortion that traps the electron costs 0.39 eV, so that its light would peak at 1.10 eV.", "Whether a charge more negative than 0 is stable isn't known, since that turns on an energy that this method can't give.", "These numbers aren't settled, and are only for information. The charges that came out stable are +1 and −1. With the Fermi level at the valence-band top, the formation energy came out at 1.80 eV or less at a charge of 0 and 3.08 eV at −1. A bound isn't a run's energy, but that of the next charge with a weakly bound carrier added. Counted from the valence-band top, the runs put the level (+1/−1) at 1.51 eV.", "The remaining notes are on the crystal's structure and ground state.", "The crystal lies 6 meV per atom above another structure of this formula, one from our own calculations in space group I-4."]}, "run_times": {"this_property": ["Our DFT code, r²SCAN single point (16 atoms, 36 k-points): 16 s on 4 vCPUs (AMD EPYC).", "Our DFT code, HSE06 single point with band energies (16 atoms, 54 k-points, bands at 1 k-point): 2.0 min on 16 vCPUs (AMD EPYC).", "Our DFT code, r²SCAN single point with band energies (16 atoms, 64 k-points, bands at 4 k-points): 22 s on 4 vCPUs (AMD EPYC).", "Our DFT code, r²SCAN DFPT Γ-point phonons, permittivity and Born charges with their ground state (16 atoms, 96 k-points, 294-point k-mesh for the density and further k-points of its own for the field's response): 3.4 min on 16 vCPUs (AMD EPYC).", "pydefect, finite-size charge corrections, 13 runs: 2 to 3 s each on 4 vCPUs, summing to 29 s.", "Its runs, timed or not, include those on the perfect crystal, and any on an element, but not those behind its hull of competing phases."]}}